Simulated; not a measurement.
{"formula": "Sc5AgIn4", "space_group": "P4/mmm", "property": "magnetic moments under pressure", "method": {"name": "r²SCAN, from cells of slightly less and more volume with the shape and atoms relaxed, at 0 K", "program": "dft", "known_error": "In our tests of r²SCAN on three strongly magnetic metals, the net moment's fall with pressure was within 12% of the measured one in two of them, but three times too small in YFe₂, and in 29 crystals whose d ln m/d ln V was 1 or more, another meta-GGA found no magnetic order in half, and typically differed by a factor of two in the rest."}, "notes": ["The remaining notes are on the crystal's structure and ground state.", "r²SCAN can give a metal moments that are too large, or that the real one lacks, and can choose the wrong order."], "caution": "The crystal's structure or ground state is in some doubt; see the notes after the results.", "values": {"log_moment_slope_with_log_volume": 0.23, "hydrostatic_bulk_modulus_GPa": 73.2}, "structure": {"cell": {"a": 3.283, "c": 20.307}, "sites": [["Sc", "1a", 0, 0, 0], ["Sc", "2g", 0, 0, 0.2069], ["Sc", "2g", 0, 0, 0.4113], ["Ag", "1d", 0.5, 0.5, 0.5], ["In", "2h", 0.5, 0.5, 0.1037], ["In", "2h", 0.5, 0.5, 0.3104]], "relaxed_in": "r²SCAN", "starting_structure": "a calculated one from the Alexandria database"}, "ground_state": {"method": "r²SCAN", "program": "dft", "energy_above_hull_meV_per_atom": 17, "magnetic_order": "ferrimagnetic", "kind_of_order_is_decided_in_this_method": false}, "notes_on_the_results": {"notes": ["With 2% less and more volume (steps of 0.02 in ln V), and the shape and atoms relaxed, in the same magnetic order, the pressure changes by +1.52 and −1.41 GPa, which is a bulk modulus of 73.2 GPa. Each 1% of volume changes a by 0.38% and c by 0.25%.", "The integral of the spin density's size, which is 0.24 μB per atom, changes by −0.38% when squeezed and by +0.53% when stretched, so d ln m/d ln V is 0.23. The net moment changes by +0.012 and −0.009 μB per formula unit.", "The remaining notes are on the crystal's structure and ground state.", "The magnetic order is undecided, since the lowest states are too close to rank with confidence."]}, "run_times": {"this_property": ["r²SCAN relaxation in a fixed cell, 7 runs (10 atoms, 484 k-points, spin-polarised): from 16 s (1 step) to 35 s (3 steps) on 16 vCPUs (AMD EPYC), summing to 3.1 min."]}}